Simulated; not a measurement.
{"molecule": "Te(SiMe3)Cl", "what": "The cross section and rate for the ionisation of chloro(trimethylsilyl)tellurium by electrons, with its polarisability, in the gas", "formula": "C3H9ClSiTe", "ligands": {"SiMe3": "trimethylsilyl"}, "about": "Each species is calculated as one molecule in vacuum, in its lowest form found. Molecules are chosen to fill series, and some have never been made.", "series": ["The ions of M(SiMe3)Cl, in the gas", "The ions of TeClX, in the gas", "The ions of Te(SiMe3)X, in the gas", "The ions of Te(SiMe3)₂₋ₙClₙ, in the gas"], "method": {"structure": "The lowest form found of the neutral, a singlet, from starts that the learned potential OrbMol-v2 proposed. It was relaxed in ωB97X-D3(BJ), in PySCF.", "cross_section": "The binary-encounter-Bethe (BEB) model of Kim and Rudd (Phys. Rev. A 50, 3954), a formula with no fitted constant, on the binding and kinetic energies of Hartree–Fock orbitals from PySCF 2.15.1. Those are in def2-TZVP. The level with the largest share (93%) of the orbital that ωB97X-D3(BJ)'s ion lacks is moved to ωB97M-V's vertical ionisation energy, as is any that lies above that, and the others keep Hartree–Fock's energies, which are often too deep. The rates depend strongly on those levels, so they're rougher than the peak. It's the total over all the ions that a collision gives, but leaves out excitation followed by autoionisation. Orbitals of like energies are listed together. Atoms beyond Ne have that basis uncontracted, and SBKJC core potentials, after Huo and Kim (Chem. Phys. Lett. 319, 576). Ionisation from those cores is left out.", "on_G₀W₀'s_levels": "The same sum, on ωB97X-D3(BJ)'s orbitals in that basis, with their binding energies from PySCF's G₀W₀ (density-fitted, by analytic continuation), and with no level moved. Each estimates a band of the photoelectron spectrum, without spin–orbit coupling, though beyond about 20 eV a real band often breaks up into satellites. Levels that DFT puts deeper than 40 eV only keep DFT's energies, and are marked so. A level's make-up is Löwdin's, in the free atoms' orbitals.", "dipole_and_polarisability": "ωB97M-V without its VV10 term, in PySCF, with all electrons in x2c-TZVPPall and diffuse functions. The polarisability is the electronic part alone, from the dipole in small static fields."}, "checks_against_measurements": ["On 13 measured peak cross sections of main-group molecules (etchants, CO2 and halides of Si, Ga, Ge and Sn), BEB on Hartree–Fock's levels is off by a mean of 1.54 Å² (20.6%), and it misses the limits that were set beforehand (20% in values, 50% in their differences, and 85% of those with the right sign). Its mean signed error is -9.8%, and its largest is 3.71 Å². Its differences between related molecules are 38% off, and 10 of the 11 that are clearly not zero have the right sign. On those 13, BEB on G₀W₀'s levels is off by 22.7%, and misses the limits too. On 7 more (alcohols, oxides of nitrogen and C2H2), which are too few to judge, the two are off by 12.5% and 20.6%, or 16.1% and 19.5% with a rough value for SiMe4.", "The rates, and the cross sections away from the peak, aren't checked.", "On 240 measured photoelectron bands up to 20 eV, of 50 small closed-shell molecules with no metal (matched in order), G₀W₀ is off by a mean of 0.24 eV (1.6%) and at most 1.0 eV, which passes the limit of 3% that was set beforehand. On 58 measured first bands of closed shells, many with heavy atoms, G₀W₀ is off by a mean of 0.15 eV (1.3%) and at most 0.5 eV, which passes the limit of 3% that was set beforehand. Radicals' aren't checked.", "On 16 measured polarisabilities (of hydrides, halides, three metallocenes and OsO4), ωB97M-V is off by a mean of 0.31 Å³ (3.6%), which passes the limit of 6% that was set beforehand, as do its trends. It had no case like this one, so this counts as unchecked."], "vertical_ionisation_energy_eV": {"ωB97M-V": 8.14, "PBE0-D3(BJ)": 8.04, "r²SCAN-D4": 7.97, "B2GP-PLYP-D3(BJ)": 8.1, "CCSD(T)": 8.19}, "Hartree–Fock_orbitals_[binding_eV,kinetic_eV,electrons]": [[8.4, 14.4, 2, "moved to the ionisation energy"], [10.0, 18.0, 2], [12.2, 27.7, 4], [12.8, 21.8, 4], [13.2, 20.7, 2], [14.9, 26.1, 4], [15.2, 25.3, 2], [15.7, 23.5, 6], [17.2, 19.3, 2], [21.7, 11.8, 2], [25.5, 33.0, 4], [26.8, 27.7, 2], [29.3, 13.4, 2], [305.2, 435.9, 6]], "BEB_cross_section_Å²": {"10 eV": 0.635, "12 eV": 1.62, "15 eV": 3.87, "20 eV": 8.67, "30 eV": 15.0, "50 eV": 19.5, "70 eV": 20.0, "100 eV": 18.9, "200 eV": 14.3, "500 eV": 8.12, "1000 eV": 4.84}, "its_peak": {"eV": 65, "Å²": 20.1}, "BEB_rate_coefficient_for_Maxwellian_electrons_m³_per_s": {"kT = 2 eV": {"value": 9.1e-16, "with_the_methods'_highest_and_lowest_ionisation_energies": [8.9e-16, 9.9e-16]}, "kT = 3 eV": {"value": 5.9e-15, "with_the_methods'_highest_and_lowest_ionisation_energies": [5.8e-15, 6.2e-15]}, "kT = 5 eV": {"value": 3.3e-14, "with_the_methods'_highest_and_lowest_ionisation_energies": [3.3e-14, 3.4e-14]}, "kT = 10 eV": {"value": 1.5e-13, "with_the_methods'_highest_and_lowest_ionisation_energies": [1.5e-13, 1.6e-13]}}, "on_G₀W₀'s_levels": {"G₀W₀_levels_[binding_eV,kinetic_eV,electrons,make-up]": [[8.1, 15.3, 2, "82% Te 5p"], [9.6, 19.1, 2, "46% Te 5p, 22% Cl 3p"], [11.4, 28.4, 4, "62% C 2p"], [11.9, 21.7, 4, "72% Cl 3p"], [12.6, 20.7, 2, "55% Cl 3p, 23% Te 5p"], [14.0, 26.6, 4, "59% C 2p, 38% H 1s"], [14.3, 25.7, 2, "59% C 2p, 36% H 1s"], [14.8, 23.6, 6, "57% C 2p, 32% H 1s"], [15.8, 19.5, 2, "47% C 2p, 22% Si 3s"], [19.2, 12.7, 2, "62% Te 5s"], [22.4, 33.9, 4, "52% C 2s, 37% H 1s"], [23.3, 27.4, 2, "47% C 2s, 31% H 1s"], [24.8, 13.2, 2, "81% Cl 3s"], [279.3, 435.5, 6, "99% C 1s", "DFT's"]], "BEB_cross_section_Å²": {"10 eV": 0.702, "12 eV": 1.85, "15 eV": 4.77, "20 eV": 10.3, "30 eV": 17.3, "50 eV": 22.0, "70 eV": 22.3, "100 eV": 20.9, "200 eV": 15.7, "500 eV": 8.83, "1000 eV": 5.26}, "its_peak": {"eV": 62, "Å²": 22.4}, "BEB_rate_coefficient_for_Maxwellian_electrons_m³_per_s": {"kT = 2 eV": 1.1e-15, "kT = 3 eV": 7e-15, "kT = 5 eV": 3.9e-14, "kT = 10 eV": 1.8e-13}, "agreement": "Its first level, at 8.12 eV, is within 1% of ωB97M-V's vertical ionisation energy without its spin–orbit shift. Its peak is 12% above that on Hartree–Fock's levels, and its rate at kT = 3 eV is 18% above theirs."}, "in_ωB97M-V": {"dipole_moment_D": 3.18, "mean_polarisability_Å³": 17.8}, "atoms_in_ωB97X-D3(BJ)_Å": "Te 0.000 0.000 0.000; C -1.483 -2.455 -2.091; Si -1.535 -0.606 -1.868; C -3.217 -0.010 -1.312; C -0.950 0.274 -3.402; H -1.867 -2.971 -1.198; H -0.449 -2.790 -2.262; H -2.092 -2.756 -2.960; H -3.535 -0.508 -0.382; H -3.225 1.078 -1.146; H -3.966 -0.238 -2.088; H -1.018 1.366 -3.281; H 0.099 0.017 -3.614; H -1.560 -0.021 -4.272; Cl 1.861 -0.849 -1.147", "run_times": ["ωB97X-D3(BJ) relaxations of a neutral species, with its vibrations, and its single points in four functionals and with spin–orbit coupling, and its ions at that structure, its Hartree–Fock orbitals and its dipole in small fields, in PySCF (15 atoms): 672 s on 8 vCPUs (Intel Xeon).", "ωB97X-D3(BJ) single points of a neutral and its cation, with the neutral's Hartree–Fock orbitals and G0W0 levels, in PySCF (15 atoms): 118 s on 8 vCPUs (AMD EPYC)."]}